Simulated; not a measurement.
{"formula": "Mg2Ga2Se2S3", "space_group": "P-3m1", "property": "spin–orbit splittings at the band edges", "method": {"name": "r²SCAN with spin–orbit coupling", "program": "dft", "known_error": "In our tests on 11 semiconductors with no atom heavier than tellurium, r²SCAN's split-off energies were typically 5% under the measured ones (in Carrier and Wei, arXiv:cond-mat/0403409), while its gaps are usually too narrow, and its spin splittings have had only one test against measurement (Sakano et al., arXiv:1205.3005)."}, "notes": ["The bands, and so the gap, were made self-consistent with spin–orbit coupling, with no atom moved.", "The crystal has an inversion, which with time reversal keeps every level twofold, so no band's spins are split.", "The remaining notes are on the crystal's structure and ground state.", "The gap in r²SCAN+rVV10 is typically 20 to 30% too narrow, by our tests."], "structure": {"cell": {"a": 3.777, "c": 15.534}, "sites": [["Mg", "2d", "1/3", "2/3", 0.0964], ["Ga", "2d", "1/3", "2/3", 0.6789], ["Se", "2d", "1/3", "2/3", 0.3934], ["S", "1a", 0, 0, 0], ["S", "2d", "1/3", "2/3", 0.8193]], "relaxed_in": "r²SCAN+rVV10", "starting_structure": "a calculated one, made by putting other elements into a structure from the Materials Project or the Crystallography Open Database and relaxing it with the learned potential PET-OMat"}, "values": {"r²SCAN_gap_without_the_coupling_eV": 2.02, "r²SCAN_gap_with_the_coupling_eV": 1.98, "valence_top_at": "Γ", "conduction_bottom_at": "Γ", "valence_spin_splitting_meV": 0, "valence_spin_splitting_coefficient_α_eV_Å": 0, "conduction_spin_splitting_meV": 0, "conduction_spin_splitting_coefficient_α_eV_Å": 0}, "ground_state": {"method": "r²SCAN+rVV10", "program": "dft", "energy_above_hull_meV_per_atom": 2, "magnetic_order": "none"}, "notes_on_the_results": {"notes": ["Without the coupling, neither edge is a threefold level that lies clear of the other bands, so no split-off energy is given."]}, "run_times": {"this_property": ["r²SCAN single point, 2 runs (9 atoms): 5 s (72 k-points) and 9 s (225 k-points) on 4 vCPUs (Intel Xeon 6975P-C).", "r²SCAN single point with band energies, 2 runs (9 atoms, 72 k-points): 4 s (bands at 3 k-points) and 7 s (bands at 38 k-points) on 4 vCPUs (Intel Xeon 6975P-C).", "r²SCAN+SOC single point with band energies (9 atoms, 72 k-points, with a search for the band edges over many further k-points): 8 s on 16 vCPUs (AMD EPYC).", "Together these used 3.8 vCPU-minutes."]}}